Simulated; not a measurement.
{"formula": "Y5Mg24", "space_group": "I-43m", "property": "phonon-limited electrical resistivity", "method": {"name": "An attempt at harmonic phonons and their coupling to each spin's electrons by linear response in PBEsol, without spin–orbit coupling", "program": "dft", "known_error": "It leaves out magnons and disorder of the spins, and in our tests it gave 0.24 to 0.79 times the measured resistivities of seven magnets that are ordered at 300 K, and Fe's current a polarisation of 21%, against 77% measured in a film (arXiv:2412.20531)."}, "notes": ["It's in PBEsol since we don't run r²SCAN's linear response on magnets."], "caution": "The crystal's structure or ground state is in some doubt; see the notes after the results.", "values": {"resistivity_300K_microohm_cm": null}, "structure": {"cell": {"a": 11.255}, "sites": [["Y", "2a", 0, 0, 0], ["Y", "8c", 0.1876, 0.1876, 0.1876], ["Mg", "24g", 0.09, 0.09, 0.7189], ["Mg", "24g", 0.1438, 0.1438, 0.4683]], "relaxed_in": "r²SCAN", "starting_structure": "a calculated one from the Materials Project"}, "ground_state": {"method": "r²SCAN", "program": "dft", "energy_above_hull_meV_per_atom": 10, "magnetic_order": "ferromagnetic", "kind_of_order_is_decided_in_this_method": false}, "notes_on_the_results": {"notes": ["No value is given. PBEsol loses its moments, so the response would be of another state than the ground state's. Either state may be the real one.", "The remaining notes are on the crystal's structure and ground state.", "The magnetic order is undecided, since the lowest states are too close to rank with confidence. DFT often gives a metal weak moments that the real one lacks, so this one's may not be real."]}, "run_times": {"this_property": ["PBEsol single point, 2 runs (29 atoms): 19 s (5×5×5 k-mesh) and 22 s (3×3×3 k-mesh, spin-polarised) on 4 vCPUs.", "PBEsol single point (29 atoms, 5×5×5 k-mesh, spin-polarised): 19 s on 16 vCPUs (Intel Xeon).", "PBEsol relaxation (29 atoms, 4×4×4 k-mesh, 4 steps): 16 s on 16 vCPUs (AMD EPYC).", "Together these used 12 vCPU-minutes."]}}